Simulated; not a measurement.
{"formula": "CuNiS2", "space_group": "I-42d", "property": "orbital make-up of the electronic states", "method": {"name": "r²SCAN, with Löwdin's projections of the states", "program": "our DFT code", "known_error": "In our tests on 61 crystals, our DFT code and VASP agreed within 0.05 eV on a centre and 1 point on a share nine times in ten, but another choice of orbitals often changes a share by 10 to 60% of itself, and typically moves a centre by 0.1 eV, or by 0.3 for an early metal's d and 0.7 for a metal's p."}, "notes": ["Our DFT code projects the states on free atoms' orbitals, made orthogonal by Löwdin's method, and our own script averages over energy, so counts and shares are approximate.", "A shell's centre is the mean energy of the middle 80% of its filled states, over all its element's atoms, and its marks are the means around their 10% and 90% points. Its count includes its share of the bonds, so a formally empty shell has one too.", "Energies are from the Fermi level, and states are counted down to −12 eV, or −17 for S 3p. A shell may have gaps between its marks, so its centre is a mean and needn't be a level. Weight in a distant band can pull a mark far out, and the centre too.", "Densities of states are of both spins, and are converged to about 5%, except beside narrow peaks and in dips. Those at the Fermi level are averaged over about 0.1 eV, so beside a steep edge they take in its tail.", "The rest of the states lies in shells that aren't named, such as most elements' outer s, or in no orbital, as between the atoms. Most metals' empty p shells aren't projected on, so their neighbours' counts and shares take in part of that weight.", "The remaining notes are on the crystal's structure and ground state.", "Without a U, r²SCAN can turn an insulating sulfide or selenide with moments into a metal, as r²SCAN did GaV₄S₈ in our tests, though most such metals had no gap in HSE06 either.", "r²SCAN can give a metal moments that are too large, or that the real one lacks, and can choose the wrong order."], "caution": "The crystal's structure or ground state is in some doubt; see the notes after the results.", "structure": {"cell": {"a": 5.188, "c": 10.032}, "sites": [["Cu", "4a", 0, 0, 0], ["Ni", "4b", 0, 0, 0.5], ["S", "8d", 0.2616, 0.25, 0.125]], "relaxed_in": "r²SCAN", "starting_structure": "a calculated one from the Alexandria database"}, "values": {"filled_shells": {"Cu 3d": {"electrons_per_atom": 9.6, "centre_eV": -2.58, "lower_mark_eV": -4.4, "upper_mark_eV": -1.1}, "Ni 3d": {"electrons_per_atom": 8.5, "centre_eV": -2.74, "lower_mark_eV": -4.9, "upper_mark_eV": -0.9}, "S 3p": {"electrons_per_atom": 4.8, "centre_eV": -4.01, "lower_mark_eV": -5.8, "upper_mark_eV": -0.7}}, "states_at_the_fermi_level_per_eV_per_atom": 0.62, "mean_states_per_eV_per_atom_in_ranges_from_the_fermi_level": {"−1.5 to 0 eV": 0.88, "−0.3 to 0 eV": 0.56, "0 to 0.3 eV": 0.64, "0 to 1.5 eV": 0.5}, "shares_at_the_fermi_level_percent": {"Ni 3d": 42, "S 3p": 40, "Cu 3d": 13, "the rest": 6}, "states_at_the_fermi_level_per_eV_per_atom_of_its_element": {"Cu 3d": 0.32, "Ni 3d": 1.03, "S 3p": 0.5}}, "ground_state": {"method": "r²SCAN", "program": "our DFT code", "energy_above_hull_meV_per_atom": 29, "magnetic_order": "antiferromagnetic"}, "notes_on_the_results": {"notes": ["Within 1.5 eV of the Fermi level the density of states, per eV and atom and averaged over about 0.1 eV, is highest (1.11) at −1.15 eV. It stays above half of that from −2.98 to +0.83 eV, which reaches beyond those 1.5 eV. Within 1.5 eV of the Fermi level it is lowest (0.084) at the upper end of that range.", "The remaining notes are on the crystal's structure and ground state.", "Another structure of this formula, one from Alexandria in space group Cmc2_1, lies 9 meV per atom below the crystal."]}, "run_times": {"this_property": ["Our DFT code, r²SCAN single point with density of states (8 atoms, 8×8×8 k-mesh, 14×14×14 k-mesh for the density of states, spin-polarised): 2.2 min on 16 vCPUs (Intel Xeon)."]}}